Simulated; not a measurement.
{"formula": "BaNb2O6", "space_group": "C222_1", "property": "vacancy", "of": {"defect": "O vacancy", "charge": 0}, "method": {"name": "r²SCAN supercell, relaxed in a fixed cell", "program": "dft", "known_error": "In 25 pure metals the vacancy's energy was 0.3 eV from the measured one on average and up to 1.1 eV off, and O's in twelve oxides 0.8 eV and up to 1.9; no alloy or metallic compound was checked, and of magnetic compounds only two oxides, whose O vacancies were 0.3 and 0.9 eV too high."}, "notes": ["Only the neutral defect was calculated, though in a crystal with a gap a charged one may cost less.", "An element's sites are numbered in the order in which the structure lists them.", "The remaining notes are on the crystal's structure and ground state.", "A real form can lie above another if it is made at high pressure or temperature. DFT can also misrank two forms, as r²SCAN puts rutile above anatase, and hcp Co above bcc.", "In a wide-gap oxide of Ti, V, Nb, Ta, Mo or W, the gap in r²SCAN is typically 0 to 15% below the measured edge of absorption, by our tests."], "values": {"formation_energy_with_its_atom_put_in_its_element_eV": null, "element_as": null, "change_of_net_moment_muB": null}, "structure": {"cell": {"a": 7.821, "b": 12.28, "c": 10.34}, "sites": [["Ba", "4b", 0, 0.0735, 0.25], ["Ba", "4b", 0, 0.6304, 0.25], ["Nb", "8c", 0.2284, 0.3617, 0.0722], ["Nb", "8c", 0.2318, 0.1431, 0.9228], ["O", "4a", 0.1979, 0, 0], ["O", "4a", 0.8089, 0, 0], ["O", "8c", -0.0003, 0.3799, 0.4649], ["O", "8c", -0.0021, 0.1589, 0.6146], ["O", "8c", 0.2197, 0.201, 0.3914], ["O", "8c", 0.2147, 0.4189, 0.25], ["O", "8c", 0.2191, 0.2035, 0.1078]], "relaxed_in": "r²SCAN", "starting_structure": "a measured one from the Crystallography Open Database"}, "ground_state": {"method": "r²SCAN", "program": "dft", "energy_above_hull_meV_per_atom": 7, "magnetic_order": "none"}, "notes_on_the_results": {"notes": ["Its energy isn't settled. The crystal itself has a lower form, into which the defect lets it relax. With the atom put back, the supercell of 108 atoms relaxes to 2 meV per atom under the crystal, or 0.25 eV in all. There Nb has moved furthest, by 0.36 Å, and to within 0.1 Å the space group is P1. In a supercell of 108 atoms that repeats every 10.3 Å, the calculation gave 4.86 eV for the vacancy on O4, against O₂ molecules. The vacancy is set against the supercell relaxed without it, which lies 0.25 eV under the undistorted crystal. The cell's net moment changed by 1.54 μB. A lone vacancy's energy in this crystal may be very different, so nothing here counts as a value. A learned potential (PET-OMat) gave DFT its first guess.", "The remaining notes are on the crystal's structure and ground state.", "The crystal lies 7 meV per atom above another structure of this formula, a measured one (COD 1534920) in space group P2_1/c."]}, "run_times": {"this_property": ["The learned potential PET-OMat, relaxations of a supercell with a vacancy (107 atoms, 7 defect positions): 1.8 min on 16 vCPUs (Intel Xeon).", "r²SCAN relaxation in a fixed cell, 17 runs (6 k-points): from 63 s (107 atoms, 8 steps) to 7.3 min (107 atoms, spin-polarised, 8 steps) on 16 vCPUs, summing to 42 min.", "r²SCAN single point, 42 runs: from 18 s (36 atoms, 48 k-points) to 3.2 min (107 atoms, 16 k-points, spin-polarised) on 16 vCPUs (AMD EPYC), summing to 68 min.", "r²SCAN single point (36 atoms, 18 k-points): 31 s on 4 vCPUs (AMD EPYC).", "Together these used 30 vCPU-hours.", "Its runs, timed or not, include those on the perfect crystal, but not any shared ones behind its element's energy."]}}